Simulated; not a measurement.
{"formula": "Ba4SiBr4", "space_group": "C2/m", "property": "band gap", "method": {"name": "HSE06, without phonons or spin–orbit coupling, but for the values that name the coupling", "program": "dft", "known_error": "In our tests on 150 semiconductors to which it gave 1 to 4 eV, HSE06 missed the measured gap by 0.3 eV on average, and was up to about 1 eV too narrow in ionic ones."}, "notes": ["Coordinates of k are in the reciprocal axes of the conventional cell."], "caution": "The crystal's structure or ground state is in some doubt; see the notes after the results.", "values": {"band_gap_eV": 1.01, "gap_type": "indirect", "valence_top_at": "Γ", "conduction_bottom_at": "zone-boundary point k = (1, 0, 0)", "least_direct_gap_eV": 1.08, "least_direct_gap_at": "zone-boundary point k = (1, 0, 0)", "band_gap_with_spin_orbit_eV": 1.01}, "structure": {"cell": {"a": 16.395, "b": 4.943, "c": 8.914, "beta": 108.83}, "sites": [["Ba", "4i", 0.1664, 0, 0.296], ["Ba", "4i", 0.4172, 0, 0.1543], ["Si", "2a", 0, 0, 0], ["Br", "4i", 0.2362, 0, 0.8222], ["Br", "4i", 0.3891, 0, 0.5213]], "relaxed_in": "r²SCAN+rVV10", "starting_structure": "a calculated one from the Alexandria database"}, "ground_state": {"method": "r²SCAN+rVV10", "program": "dft", "energy_above_hull_meV_per_atom": 11, "band_gap_eV": 0.68, "magnetic_order": "none"}, "notes_on_the_results": {"notes": ["Spin–orbit coupling doesn't change the gap in r²SCAN on this structure, and so is taken not to change HSE06's.", "The remaining notes are on the crystal's structure and ground state.", "The crystal's relaxation moved far from the starting structure."]}, "run_times": {"this_property": ["HSE06 single point with band energies (9 atoms, 60 k-points, bands at 5 k-points): 26 s on 16 vCPUs (Intel Xeon).", "r²SCAN single point, 2 runs (9 atoms): 8 s (36 k-points) and 12 s (120 k-points) on 4 vCPUs (Intel Xeon).", "r²SCAN single point with band energies (9 atoms, 80 k-points, bands at 137 k-points): 19 s on 16 vCPUs (Intel Xeon).", "r²SCAN single point with band energies (9 atoms, 80 k-points, bands at 15 k-points): 18 s on 4 vCPUs (Intel Xeon).", "r²SCAN+SOC single point with band energies (9 atoms, 60 k-points, with a search for the band edges over many further k-points): 23 s on 16 vCPUs (Intel Xeon).", "Together these used 21 vCPU-minutes.", "Of these, the runs added for a study of the band edges with spin–orbit coupling (methods run: r²SCAN, r²SCAN+SOC) used 14 vCPU-minutes.", "A calculation may also rest on runs that weren't added for it."]}}